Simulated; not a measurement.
{"formula": "Y2AgZn3Al4", "space_group": "P-4m2", "property": "relaxed structure and formation energy", "method": {"name": "r²SCAN", "program": "dft", "known_error": "On alloys and other crystals with few anions or none in our tests, it missed measured formation enthalpies by 0.05 eV per atom and volumes by 1.5% on average. Its competing phases and elements may have used any of our builds. Put on one zero, their energies agreed within 0.13 meV per atom in nine of ten, but about one magnetic run in fifty ended in another state."}, "notes": ["A learned potential took the relaxation's first steps, and DFT finished it. No distortion of lower symmetry was looked for, except any that an order of spins or orbitals brings, so the crystal may be unstable against one.", "The hull is built from a list of measured and predicted phases of these elements, in the same method. Most of those were relaxed by a learned potential and then loosely by DFT, which in a few left the potential's cell as it was.", "In our tests the cohesive energies of 22 transition metals missed by 0.4 eV per atom on average, and a compound carries its elements' errors in proportion.", "The states at the Fermi level are averaged over about 0.1 eV.", "A label such as Zn1 counts that element's sites, in the structure's order.", "The formation energy is relative to hcp Y (ferromagnetic in r²SCAN, unlike the real metal; the moments lower that metal by about 40 meV per Y atom), fcc Ag, hcp Zn and fcc Al.", "Our list of phases has no other structure of this formula, so none was compared."], "values": {"formation_energy_eV_per_atom": -0.415, "energy_above_hull_meV_per_atom": 35, "cohesive_energy_eV_per_atom": 3.4, "band_gap_eV": 0.0, "states_at_fermi_level_per_eV_per_atom": 0.33, "unenhanced_sommerfeld_coefficient_mJ_per_K2_per_mol_of_atoms": 0.77, "density_g_per_cm3": 5.26, "volume_Å3_per_atom": 18.62, "magnetic_order": "none", "dimensions_of_bonding": 3, "is_polar": false, "nearest_neighbours_Å": {"Zn–Al": 2.42, "Ag–Al": 2.55, "Y–Zn": 3.16}, "neighbours": {"Y": "6 Zn (4 at 3.16 and 2 at 3.44 Å), 8 Al (4 at 3.19 and 4 at 3.38 Å) and 2 Ag at 3.44 Å", "Ag": "4 Al at 2.55 Å, 4 Zn at 2.93 Å and 4 Y at 3.44 Å [distorted cuboctahedron]", "Zn1": "4 Al at 2.55 Å, 4 Ag at 2.93 Å and 4 Y at 3.44 Å [distorted cuboctahedron]", "Zn2": "5 Al (1 at 2.42 and 4 at 2.56 Å) and 4 Y at 3.16 Å", "Al1 and Al2": "4 Zn at 2.56 Å, 4 Al at 2.93 Å and 4 Y at 3.38 Å [distorted cuboctahedron]", "Al3": "3 Zn (1 at 2.42 and 2 at 2.55 Å), 2 Ag at 2.55 Å and 4 Y at 3.19 Å"}, "lowest_mixture_of_other_formulas": [{"formula": "YZn2Al2", "space_group": "I4/mmm", "share_of_atoms": 0.75, "formation_energy_eV_per_atom": -0.467, "structure_is_by_analogy": true}, {"formula": "Y2Ag5Al5", "space_group": "Pmmm", "share_of_atoms": 0.114, "formation_energy_eV_per_atom": -0.354, "structure_is_from": "OQMD"}, {"formula": "Y2Ag4Al3", "space_group": "C2/m", "share_of_atoms": 0.107, "formation_energy_eV_per_atom": -0.415, "structure_is_from": "our own calculations"}, {"formula": "Y3Ag2Al7", "space_group": "R-3m", "share_of_atoms": 0.029, "formation_energy_eV_per_atom": -0.5, "structure_is_by_analogy": true}], "energy_above_that_mixture_meV_per_atom": 35}, "structure": {"cell": {"a": 4.147, "c": 10.828}, "sites": [["Y", "2g", 0, 0.5, 0.2531], ["Ag", "1a", 0, 0, 0], ["Zn", "1b", 0.5, 0.5, 0], ["Zn", "2g", 0, 0.5, 0.6391], ["Al", "1c", 0.5, 0.5, 0.5], ["Al", "1d", 0, 0, 0.5], ["Al", "2g", 0, 0.5, 0.8627]], "relaxed_in": "r²SCAN", "before_relaxation": {"source": "a calculated one from the Alexandria database", "space_group": "P-4m2", "cell": {"a": 4.183, "c": 10.855}, "sites": [["Y", "2g", 0, 0.5, 0.2553], ["Ag", "1a", 0, 0, 0], ["Zn", "1b", 0.5, 0.5, 0], ["Zn", "2g", 0, 0.5, 0.6379], ["Al", "1c", 0.5, 0.5, 0.5], ["Al", "1d", 0, 0, 0.5], ["Al", "2g", 0, 0.5, 0.8616]]}}, "notes_on_the_results": {"notes": ["No lower state came from starting with parallel or opposed spins."]}, "run_times": {"relaxation_and_ground_state": ["The learned potential PET-MAD, first guess at the structure, which DFT may not use (10 atoms): 15 s on 4 vCPUs (AMD EPYC).", "r²SCAN single point, 8 runs (10 atoms): from 10 s (196 k-points, light settings) to 25 s (196 k-points, spin-polarised, light settings) on 4 vCPUs (AMD EPYC), summing to 2.4 min.", "r²SCAN single point, 4 runs (20 atoms, spin-polarised, light settings): from 14 s (98 k-points) to 22 s (108 k-points) on 16 vCPUs (AMD EPYC), summing to 72 s.", "r²SCAN relaxation (10 atoms, 196 k-points, 5 steps): 24 s on 4 vCPUs (AMD EPYC).", "r²SCAN single point with band energies (10 atoms, 256 k-points, bands at 126 k-points): 12 s on 16 vCPUs (AMD EPYC).", "Together these used 34 vCPU-minutes."]}}